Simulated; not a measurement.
{"formula": "Ho6Co2Al", "space_group": "Immm", "property": "altermagnetism and spin splitting", "method": {"name": "r²SCAN", "program": "our DFT code", "known_error": "Its classing of a given order agreed with a second analysis for all 137 antiferromagnets in our tests, so it is as sure as the calculated order and structure."}, "notes": ["The class leaves out the moments of the 4f electrons that are held in the core, and so holds only while those have no order of their own.", "The remaining notes are on the crystal's structure and ground state.", "Ho is calculated as trivalent, with its 4f electrons held in the core, so their moment and levels are left out. Its PAW file is pslibrary's, regenerated with an added f projector that was set by agreement with VASP.", "r²SCAN puts the magnetic metals Cr, Fe and Co too low in energy beside many of their compounds, so one that has been made can seem unstable, most of all where that element is among its competing phases."], "caution": "The crystal's structure or ground state is in some doubt; see the notes after the results.", "structure": {"cell": {"a": 9.165, "b": 9.508, "c": 9.811}, "sites": [["Ho", "8l", 0, 0.3017, 0.2381], ["Ho", "8m", 0.1878, 0, 0.1743], ["Ho", "8n", 0.2827, 0.3186, 0], ["Co", "4g", 0, 0.1694, 0], ["Co", "4i", 0, 0, 0.3871], ["Al", "2b", 0, 0.5, 0.5], ["Al", "2d", 0.5, 0, 0.5]], "relaxed_in": "r²SCAN", "starting_structure": "a calculated one from the Open Quantum Materials Database"}, "values": {"is_altermagnet_without_4f_moments": false, "largest_spin_moment_within_a_sphere_without_4f_moments_μB": 0.72}, "ground_state": {"method": "r²SCAN", "program": "our DFT code", "energy_above_hull_meV_per_atom": 7, "magnetic_order_without_4f_moments": "antiferromagnetic"}, "notes_on_the_results": {"notes": ["In the calculated order, spins are parallel out to 4.13 Å, and opposed in all of the Co1–Co2 pairs at 5.67 Å and in none at 6.23 Å. An element's sites are numbered as they come in the structure. The real crystal's pattern can be another.", "It isn't an altermagnet, since a translation takes one spin's atoms to the other's, which makes the two spins' bands the same at every k-point. None of the orders that were searched is one.", "The remaining notes are on the crystal's structure and ground state.", "DFT often gives a metal weak moments, outside its 4f shells, that the real one lacks, so this one's may not be real."]}}